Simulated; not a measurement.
{"formula": "TiCo", "space_group": "Pm-3m", "property": "relaxed structure and ground state", "method": {"name": "HSEsol", "program": "dft", "in_general": "The crystal is relaxed with density functional theory in a plane-wave PAW code, using HSEsol, a hybrid of PBEsol with a quarter of exact exchange at short range, with spin. DFT starts from a learned potential's guess (PET-MAD or PET-OMat) where that lies near the starting structure, and from the starting structure too where the guess goes far. A few collinear magnetic orders are tried wherever a moment survives, and the relaxation keeps the starting symmetry unless such an order lowers it. All this is at 0 K, for perfectly ordered crystals, without zero-point energy, spin–orbit coupling, a Hubbard U or long-range dispersion forces. Here r²SCAN relaxes each crystal first and searches its magnetic orders. HSEsol then relaxes it again on a coarser k-mesh, and its energy is corrected to the usual mesh by the change that r²SCAN shows between the two. In HSE06, where we tested it, that leaves an error of about 2 meV per atom in an insulator, and up to 20 in a metal. Where both functionals give a crystal no moments and a gap of over 0.15 eV, and r²SCAN shows that the coarser mesh displaces its structure, that is corrected in the same way.", "caveats": ["In a magnetic alloy or element, HSEsol has several states of the d orbitals, and one of lower symmetry may lie below this one. In our tests in HSE06 one did in four of eight such metals, by 0.04 to 0.21 eV per atom. Opposed spins can themselves lower the symmetry and reach such a state, so the difference between the two orders may be off by as much.", "The hcp Co that was compared keeps the crystal's symmetry. In our tests in HSE06, a state of its d orbitals with lower symmetry lay up to 0.11 eV per atom below that, though still above fcc Co.", "HSEsol keeps HSE06's screening length, which HSE06's authors chose partly by its agreement with 13 solids' measured band gaps."]}, "notes": ["In a magnetic alloy or element, HSEsol has several states of the d orbitals, and one of lower symmetry may lie below this one. In our tests in HSE06 one did in four of eight such metals, by 0.04 to 0.21 eV per atom. Opposed spins can themselves lower the symmetry and reach such a state, so the difference between the two orders may be off by as much.", "HSEsol began from r²SCAN's result, and ran on a coarser k-mesh. Its energy is corrected to the usual mesh by the change that r²SCAN shows between the two, which in a metal leaves it uncertain by 5 to 20 meV per atom.", "The hcp Co that was compared keeps the crystal's symmetry. In our tests in HSE06, a state of its d orbitals with lower symmetry lay up to 0.11 eV per atom below that, though still above fcc Co."], "values": {"volume_Å3_per_atom": 13.27, "density_g_per_cm3": 6.68, "formation_energy_eV_per_atom": -0.462, "band_gap_eV": 0.0, "magnetic_order": "ferromagnetic", "net_spin_moment_μB_per_formula_unit": 0.89, "largest_atomic_spin_moment_μB": 1.71}, "structure": {"cell": {"a": 2.983}, "sites": [["Ti", "1a", 0, 0, 0], ["Co", "1b", 0.5, 0.5, 0.5]], "relaxed_in": "HSEsol", "starting_structure": "a calculated one from the Materials Project", "before_relaxation": {"space_group": "Pm-3m", "cell": {"a": 2.986}, "sites": [["Ti", "1a", 0, 0, 0], ["Co", "1b", 0.5, 0.5, 0.5]]}}, "notes_on_the_results": {"notes": ["Relaxed TiCo: space group Pm-3m, 2 atoms in the primitive cell, 13.27 Å³ per atom, 6.68 g/cm³", "Neighbours: Ti has 8 Co at 2.58 Å and 6 Ti at 2.98 Å. Co has 8 Ti at 2.58 Å and 6 Co at 2.98 Å.", "Formation energy: −0.462 eV per atom, from ω-Ti (space group P6/mmm, ferrimagnetic in the lowest state that our search found in HSEsol, unlike the real metal; HSEsol puts this form 27 meV per atom lower than hcp Ti) and ferromagnetic fcc Co (space group Fm-3m; HSEsol puts this form 172 meV per atom lower than hcp Co).", "Magnetism: ferromagnetic, with a net moment of 0.89 μB per formula unit (μ₀M = 0.389 T). The moments within atomic spheres, whose radii are about 0.4 of each atom's shortest bond and so grow with it, are Ti −0.47, Co 1.71 μB. The opposed moments on Ti are too small to count in the order's name, and over 0.5 μB they would make it ferrimagnetic. r²SCAN searched the magnetic orders from seven collinear starts, and its best with opposed spins was then relaxed in HSEsol too. In HSEsol that lies 135 meV per Co above parallel spins, give or take 40 on these k-meshes. In r²SCAN itself, the best order with opposed spins lies 84 meV per Co above parallel spins.", "r²SCAN had relaxed the crystal to 13.34 Å³ per atom.", "Band gap (HSEsol): none, so it is a metal."]}, "run_times": {"this_calculation": ["r²SCAN single point, 12 runs: from 4 s (2 atoms, 500 k-points, spin-polarised) to 30 s (4 atoms, 3,872 k-points, spin-polarised) on 4 vCPUs, summing to 2.5 min.", "r²SCAN single point (8 atoms, 2,048 k-points, spin-polarised): 12 s on 16 vCPUs (AMD EPYC).", "r²SCAN relaxation, 4 runs (spin-polarised): from 9 s (2 atoms, 8,192 k-points, 4 steps) to 23 s (4 atoms, 810 k-points, 6 steps) on 4 vCPUs, summing to 52 s.", "r²SCAN relaxation, 2 runs (spin-polarised): 10 s (8 atoms, 392 k-points, 6 steps) and 20 s (4 atoms, 3,872 k-points, 5 steps) on 16 vCPUs.", "HSEsol single point, 6 runs (spin-polarised): from 1.8 min (2 atoms, 2,048 k-points) to 10 min (4 atoms, 1,024 k-points) on 16 vCPUs, summing to 29 min.", "HSEsol relaxation, 2 runs (spin-polarised): 4.1 min (2 atoms, 2,048 k-points, 3 steps) and 14 min (4 atoms, 1,024 k-points, 5 steps) on 16 vCPUs (Intel Xeon).", "Together these used 13 vCPU-hours."]}}